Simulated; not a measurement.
{"material": "Pnma GeSe(001) on P-1 HfZrO₄(001) [baddeleyite (001)]", "family": "junctions of semiconductors and insulators", "design": {"substrate": "HfZrO4", "film": "GeSe", "fit": 1}, "method": "One abrupt interface between two stoichiometric slabs in vacuum, at 0 K, with the film strained to the substrate. Indices are on the axes of each space group's standard setting. Each crystal was relaxed beforehand in r²SCAN+rVV10 in VASP. The learned potential PET-MAD ranked its faces and endings, and with D3 chose the arrangement, and but for magnetic metals and some other magnets set the film's thinning and inner displacements and each slab's far face, which DFT holds as they are. r²SCAN+rVV10 in our DFT code (PAW, 480 eV, dipole correction) relaxed up to 6 Å on each side of the interface, and the same atoms of each slab alone, for up to three pairs of endings. The values are those of the pair with the highest work of separation less the cost of its two cuts, which is the potential's less what the bare slabs gain in DFT. Band edges are those of the unstrained bulk crystals in HSE06, plus any spin–orbit shift from r²SCAN in VASP, lined up by the atoms' potentials in each slab's middle, and followed to the interface along any field there.", "check_against_measurements": {"summary": "The valence offsets were compared with published measurements on 103 pairs, whatever face was measured, and the conduction offsets on 40, many of them derived from measured gaps. They were 0.91 and 0.93 eV off (root mean square). Half of the valence offsets were within 0.38 eV, but 19 missed by over 1 eV, and the worst by 3.9 eV. Sorted afterwards, those with a face that is said to be made neutral by a partly filled plane, or with a warning of a field, did no better than predicting no change, and those with a gap of over 6 eV were about 1.2 eV off. The work and the dipole are unchecked. About a fifth of the library was added after this comparison: most of its magnets, ordered alloys and semimetals, every crystal of over 24 atoms, and those with Pr, Nd or a noble gas.", "properties": {"valence offset": {"bar": "missed, with a mean error in a change of 0.92 eV, against a bar of 0.35 and 1.76 for predicting no change", "least_change_taken_as_resolved": "0.95 eV"}, "conduction offset": {"bar": "missed, with a mean error in a change of 0.70 eV, against a bar of 0.35 and 1.42 for predicting no change", "least_change_taken_as_resolved": "0.95 eV"}}}, "warnings": ["HfZrO₄ is a small ordered cell, which stands for a crystal whose mixed atoms are usually disordered. Its gap and band edges may differ from a random one's by a few tenths of an eV.", "Nothing tests how far the two crystals would react in time, or whether this interface could be grown. Other faces, endings or oxygen contents can give very different values."], "caution": "Some of these results are doubtful; see the notes after them.", "substrate": {"formula": "HfZrO4", "space_group": "P-1", "lattice_lengths_A": [5.118, 5.194, 5.295], "face": "(001)", "cells_in_the_ending": 1, "outer_planes_before_relaxing": "O, ZrO at 0.8 Å, HfO at 1.6 Å, O₂ at 2.5 Å (the cut goes through a plane of O₂, and leaves it partly filled, with O)", "on_the_relaxed_bare_face": "each element's outermost atom lies at a depth of 0.0 Å for O, 0.9 Å for Zr and 1.2 Å for Hf", "hse06_gap_eV": 5.37, "r2scan_rvv10_gap_without_spin_orbit_coupling_eV": 4.29, "spin_orbit_coupling_included": true, "bare_ionisation_energy_eV": 8.3, "bare_electron_affinity_eV": 2.93}, "film": {"formula": "GeSe", "space_group": "Pnma", "lattice_lengths_A": [10.904, 3.785, 4.571], "face": "(001)", "cells_in_the_ending": 1, "outer_planes_before_relaxing": "Ge, Se₂ at 1.8 Å, Ge at 2.3 Å", "on_the_relaxed_bare_face": "each element's outermost atom lies at a depth of 0.0 Å for Ge and 1.3 Å for Se", "note": "The lattice lengths are the unstrained crystal's, and the bare levels the strained film's.", "hse06_gap_eV": 1.33, "r2scan_rvv10_gap_without_spin_orbit_coupling_eV": 1.04, "spin_orbit_coupling_included": true, "bare_ionisation_energy_eV": 4.87, "bare_electron_affinity_eV": 3.54}, "fit": "2 cells of GeSe(001) on 3 of HfZrO₄(001), with [010] along [110], in 79.7 Å² and 224 atoms; the film is strained by +0.3% and −3.7% in the plane and +2.7% along its normal", "values": {"valence_offset_eV": 3.42, "conduction_offset_eV": -0.62, "work_of_separation_J_per_m2": 0.49, "shortest_distance_across_A": 2.01, "interface_dipole_eV": -0.01, "alignment": "straddling (type I), with the lower conduction edge in GeSe and the higher valence edge in GeSe"}, "standard_errors": {}, "definitions": {"valence_offset_eV": "The film's valence edge less the substrate's.", "conduction_offset_eV": "The film's conduction edge less the substrate's.", "work_of_separation_J_per_m2": "The energy to part the interface into two relaxed slabs, with the film still strained.", "shortest_distance_across_A": "The shortest distance between an atom of the substrate and one of the film.", "interface_dipole_eV": "How far joining raises the film's levels against the substrate's, from where a common vacuum level puts them."}, "search": ["the learned potential PET-MAD, with D3's dispersion, relaxed 32 placings of 2 pairs of endings, and has a work of separation of 0.51 J/m² for this one", "HfZrO₄ ends, before relaxing and in one cell of its face, in O, ZrO at 0.8 Å, HfO at 1.6 Å, O₂ at 2.5 Å (the cut goes through a plane of O₂, and leaves it partly filled, with O)", "GeSe ends, before relaxing and in one cell of its face, in Ge, Se₂ at 1.8 Å, Ge at 2.3 Å", "HfZrO₄'s indices are on its ordered cell's axes, and its (001) is the (001) face of its parent baddeleyite"], "other_endings": ["in the same DFT with HfZrO₄ ending in O, HfO at 0.8 Å, ZrO at 1.5 Å, O₂ at 2.5 Å (the cut goes through a plane of O₂, and leaves it partly filled, with O), which ranks 0.12 J/m² behind: valence offset +2.89 eV, conduction offset −1.15 eV, dipole −0.60 eV and work of separation 0.43 J/m², with a bare ionisation energy of 8.36 eV for HfZrO₄ and Ge–O nearest across (its joined cell's furthest atom, of Ge, moved 0.96 Å)"], "bonding": "shortest distance across 2.01 Å (Ge–O, the film's atom first); contacts within 1.17 times their covalent radii and 0.7 Å of both atoms' shortest: Ge–O 1.3 per nm² at 2.01 Å, Ge–Zr 1.3 per nm² at 3.03 Å, Ge–Hf 1.3 per nm² at 3.25 Å", "structure": {"cell_A": [[5.131, 5.194, 0.0], [-10.224, 5.194, 0.0], [0.0, 0.0, 60.48]], "symbols": "O O Zr Hf O O O O Hf Zr O O O O Zr Hf O O O O Hf Zr O O O O Zr Hf O O O O Hf Zr O O O O Zr Hf O O O O Hf Zr O O O O Zr Hf O O O O Hf Zr O O O O Zr Hf O O O O Hf Zr O O O O Zr Hf O O O O Hf Zr O O O O Zr Hf O O O O Hf Zr O O O O Zr Hf O O O O Hf Zr O O O O Zr Hf O O O O Hf Zr O O O O Zr Hf O O O O Hf Zr O O O O Zr Hf O O O O Hf Zr O O Ge Se Se Ge Ge Se Se Ge Ge Se Se Ge Ge Se Se Ge Ge Se Se Ge Ge Se Se Ge Ge Se Se Ge Ge Se Se Ge Ge Se Se Ge Ge Se Se Ge Ge Se Se Ge Ge Se Se Ge Ge Se Se Ge Ge Se Se Ge Ge Se Se Ge Ge Se Se Ge Ge Se Se Ge Ge Se Se Ge Ge Se Se Ge Ge Se Se Ge", "substrate_atoms": 144, "positions_from_the_learned_potential_A": [[-2.3, 8.91, 7.56], [0.0, 6.27, 7.9], [-8.67, 5.01, 8.46], [-1.17, 7.67, 8.74], [-4.75, 8.87, 9.22], [-2.74, 6.55, 9.63], [-7.49, 4.0, 10.13], [-0.42, 6.92, 10.67], [-3.84, 8.05, 11.04], [-1.6, 5.45, 11.42], [-5.04, 9.5, 11.79], [-3.19, 6.55, 12.38], [-2.71, 9.05, 12.69], [-0.89, 6.09, 13.38], [-9.4, 5.0, 13.65], [-2.06, 7.6, 14.08], [-5.46, 3.48, 14.36], [-3.62, 6.49, 15.06], [-3.13, 9.14, 15.28], [-1.3, 6.95, 15.98], [-4.69, 8.02, 16.26], [-2.48, 5.43, 16.69], [-5.87, 4.34, 16.96], [-4.06, 6.56, 17.67], [-3.55, 9.05, 17.89], [-1.75, 6.08, 18.6], [-5.14, 4.99, 18.88], [-2.92, 7.59, 19.31], [-6.32, 3.47, 19.58], [-4.48, 6.48, 20.29], [-3.99, 9.13, 20.5], [-2.16, 6.94, 21.21], [-0.44, 8.01, 21.48], [-3.34, 5.42, 21.91], [-6.73, 4.33, 22.19], [-4.91, 6.55, 22.9], [-4.41, 9.05, 23.19], [-2.58, 6.1, 23.81], [-6.01, 4.98, 24.12], [-3.79, 7.55, 24.53], [-2.08, 8.69, 24.9], [-0.15, 6.43, 25.48], [-4.88, 9.09, 25.92], [-2.92, 6.78, 26.38], [-1.37, 8.02, 26.77], [-4.24, 5.52, 27.19], [-7.62, 4.21, 27.62], [-0.48, 6.46, 28.04], [2.81, 3.72, 7.56], [-5.12, 6.27, 7.9], [1.57, 5.01, 8.46], [-6.28, 7.67, 8.74], [0.36, 3.68, 9.22], [-7.86, 6.55, 9.63], [2.75, 4.0, 10.13], [-5.53, 6.92, 10.67], [1.27, 2.86, 11.04], [-6.72, 5.45, 11.42], [0.07, 4.31, 11.79], [-8.31, 6.55, 12.38], [2.39, 3.86, 12.69], [-6.01, 6.09, 13.38], [0.84, 5.0, 13.65], [-7.18, 7.6, 14.08], [-5.45, 8.67, 14.36], [-8.74, 6.49, 15.06], [1.98, 3.94, 15.28], [-6.42, 6.95, 15.98], [0.41, 2.83, 16.26], [-7.6, 5.43, 16.69], [-5.86, 9.54, 16.96], [1.04, 1.37, 17.67], [1.56, 3.86, 17.89], [-6.87, 6.08, 18.6], [-5.13, 10.18, 18.88], [2.19, 2.4, 19.31], [-6.31, 8.66, 19.58], [0.62, 1.28, 20.29], [1.12, 3.93, 20.5], [-7.28, 6.94, 21.21], [-5.55, 8.01, 21.48], [-8.46, 5.42, 21.91], [3.5, 4.33, 22.19], [0.2, 1.35, 22.89], [0.68, 3.86, 23.17], [-7.69, 6.1, 23.79], [4.22, 4.97, 24.11], [1.33, 2.37, 24.49], [3.02, 3.5, 24.86], [-5.31, 6.45, 25.47], [0.3, 3.85, 25.9], [-8.03, 6.78, 26.34], [-6.5, 8.0, 26.77], [-9.2, 5.41, 27.1], [2.59, 4.19, 27.66], [-5.44, 6.84, 28.02], [-2.31, 3.72, 7.56], [-0.01, 1.07, 7.9], [-3.55, 5.01, 8.46], [-1.18, 2.48, 8.74], [-4.76, 3.68, 9.22], [2.37, 6.55, 9.63], [-2.37, 4.0, 10.13], [-0.43, 1.72, 10.67], [-3.85, 2.86, 11.04], [3.52, 5.45, 11.42], [-5.05, 4.31, 11.79], [1.93, 6.55, 12.38], [-2.72, 3.86, 12.69], [-0.9, 0.89, 13.38], [-4.28, 5.0, 13.65], [-2.07, 2.41, 14.08], [-0.34, 3.48, 14.36], [1.5, 6.49, 15.06], [-3.14, 3.94, 15.28], [-1.31, 1.76, 15.98], [-4.7, 2.83, 16.26], [2.64, 5.43, 16.69], [-0.75, 4.34, 16.96], [1.06, 6.56, 17.67], [-3.56, 3.86, 17.89], [3.37, 6.08, 18.6], [-0.02, 4.99, 18.88], [-2.93, 2.4, 19.31], [-1.21, 3.47, 19.58], [0.63, 6.48, 20.29], [-4.0, 3.93, 20.5], [-2.18, 1.75, 21.21], [-0.45, 2.82, 21.48], [1.77, 5.42, 21.91], [-1.62, 4.33, 22.19], [0.22, 6.55, 22.9], [-4.43, 3.86, 23.19], [2.53, 6.1, 23.82], [-0.91, 4.97, 24.14], [-3.8, 2.38, 24.53], [-2.06, 3.46, 24.89], [-0.17, 1.23, 25.44], [-4.87, 3.9, 25.94], [-2.95, 1.6, 26.45], [-1.26, 2.64, 26.77], [1.03, 5.34, 27.11], [-2.13, 4.2, 27.66], [-0.21, 1.46, 28.03], [1.48, 2.25, 52.92], [-0.53, 1.68, 51.53], [-4.6, 8.46, 51.62], [-2.35, 3.5, 51.04], [-6.17, 7.44, 49.92], [-0.85, 4.59, 49.34], [-4.41, 5.67, 49.26], [0.95, 2.81, 48.68], [-2.92, 6.77, 47.54], [-0.56, 1.74, 46.97], [-4.69, 8.5, 46.84], [-2.33, 3.5, 46.35], [-6.16, 7.39, 45.11], [-0.85, 4.61, 44.62], [-4.38, 5.64, 44.49], [0.92, 2.85, 44.0], [-2.91, 6.76, 42.76], [-0.56, 1.74, 42.27], [-4.69, 8.5, 42.15], [-2.33, 3.5, 41.66], [-6.16, 7.39, 40.41], [-0.85, 4.61, 39.92], [-4.38, 5.64, 39.79], [0.92, 2.85, 39.31], [-2.91, 6.76, 38.06], [-0.56, 1.74, 37.58], [-4.69, 8.5, 37.45], [-2.33, 3.5, 36.96], [-6.16, 7.39, 35.72], [-0.85, 4.61, 35.23], [-4.4, 5.63, 35.12], [0.94, 2.87, 34.52], [-2.85, 6.76, 33.49], [-0.53, 1.7, 32.81], [-4.65, 8.51, 32.78], [-2.24, 3.47, 32.18], [-6.11, 7.32, 31.09], [-0.53, 4.4, 30.49], [-4.32, 5.57, 31.04], [-1.99, 5.66, 28.95], [4.05, 4.85, 52.92], [2.04, 4.28, 51.53], [-7.16, 5.86, 51.62], [0.22, 6.1, 51.04], [-8.74, 4.84, 49.92], [-3.41, 1.99, 49.34], [-1.84, 8.27, 49.26], [3.52, 5.41, 48.68], [-5.48, 4.17, 47.54], [2.01, 4.34, 46.97], [-7.25, 5.91, 46.84], [0.24, 6.1, 46.35], [-8.73, 4.79, 45.11], [-3.42, 2.02, 44.62], [-1.82, 8.24, 44.49], [3.48, 5.45, 44.0], [-5.47, 4.16, 42.76], [2.01, 4.34, 42.27], [-7.25, 5.91, 42.15], [0.24, 6.1, 41.66], [-8.73, 4.79, 40.41], [-3.42, 2.02, 39.92], [-1.82, 8.24, 39.79], [3.48, 5.45, 39.31], [-5.47, 4.16, 38.06], [2.01, 4.34, 37.58], [-7.25, 5.91, 37.45], [0.24, 6.1, 36.96], [-8.73, 4.79, 35.72], [-3.42, 2.02, 35.23], [-1.82, 8.26, 35.22], [3.49, 5.45, 34.56], [-5.49, 4.2, 33.31], [2.03, 4.38, 32.81], [-7.32, 5.91, 32.83], [0.23, 6.18, 32.15], [-8.61, 4.71, 31.04], [-3.36, 2.04, 30.37], [-1.78, 8.1, 30.66], [-4.98, 3.79, 29.54]], "relaxed_positions_A": [[-2.3, 8.91, 7.56], [0.0, 6.27, 7.9], [-8.67, 5.01, 8.46], [-1.17, 7.67, 8.74], [-4.75, 8.87, 9.22], [-2.74, 6.55, 9.63], [-7.49, 4.0, 10.13], [-0.42, 6.92, 10.67], [-3.84, 8.05, 11.04], [-1.6, 5.45, 11.42], [-5.04, 9.5, 11.79], [-3.19, 6.55, 12.38], [-2.71, 9.05, 12.69], [-0.89, 6.09, 13.38], [-9.4, 5.0, 13.65], [-2.06, 7.6, 14.08], [-5.46, 3.48, 14.36], [-3.62, 6.49, 15.06], [-3.13, 9.14, 15.28], [-1.3, 6.95, 15.98], [-4.69, 8.02, 16.26], [-2.48, 5.43, 16.69], [-5.87, 4.34, 16.96], [-4.06, 6.56, 17.67], [-3.55, 9.05, 17.89], [-1.75, 6.08, 18.6], [-5.14, 4.99, 18.88], [-2.92, 7.59, 19.31], [-6.32, 3.47, 19.58], [-4.48, 6.48, 20.29], [-3.99, 9.13, 20.5], [-2.16, 6.94, 21.21], [-0.44, 8.01, 21.48], [-3.34, 5.42, 21.91], [-6.73, 4.33, 22.19], [-4.91, 6.56, 22.88], [-4.42, 9.06, 23.17], [-2.58, 6.1, 23.79], [-6.01, 4.98, 24.12], [-3.78, 7.56, 24.52], [-2.07, 8.71, 24.87], [-0.14, 6.41, 25.46], [-4.88, 9.09, 25.91], [-2.89, 6.81, 26.32], [-1.35, 8.05, 26.77], [-4.12, 5.47, 27.15], [-7.65, 4.21, 27.6], [-0.46, 6.55, 28.02], [2.81, 3.72, 7.56], [-5.12, 6.27, 7.9], [1.57, 5.01, 8.46], [-6.28, 7.67, 8.74], [0.36, 3.68, 9.22], [-7.86, 6.55, 9.63], [2.75, 4.0, 10.13], [-5.53, 6.92, 10.67], [1.27, 2.86, 11.04], [-6.72, 5.45, 11.42], [0.07, 4.31, 11.79], [-8.31, 6.55, 12.38], [2.39, 3.86, 12.69], [-6.01, 6.09, 13.38], [0.84, 5.0, 13.65], [-7.18, 7.6, 14.08], [-5.45, 8.67, 14.36], [-8.74, 6.49, 15.06], [1.98, 3.94, 15.28], [-6.42, 6.95, 15.98], [0.41, 2.83, 16.26], [-7.6, 5.43, 16.69], [-5.86, 9.54, 16.96], [1.04, 1.37, 17.67], [1.56, 3.86, 17.89], [-6.87, 6.08, 18.6], [-5.13, 10.18, 18.88], [2.19, 2.4, 19.31], [-6.31, 8.66, 19.58], [0.62, 1.28, 20.29], [1.12, 3.93, 20.5], [-7.28, 6.94, 21.21], [-5.55, 8.01, 21.48], [-8.46, 5.42, 21.91], [3.5, 4.33, 22.19], [0.2, 1.36, 22.88], [0.68, 3.87, 23.17], [-7.7, 6.1, 23.79], [4.21, 4.96, 24.13], [1.33, 2.37, 24.51], [3.03, 3.48, 24.85], [-5.28, 6.44, 25.44], [0.27, 3.86, 25.92], [-8.02, 6.77, 26.35], [-6.47, 7.96, 26.78], [-9.24, 5.43, 27.12], [2.62, 4.18, 27.63], [-5.37, 6.8, 27.99], [-2.31, 3.72, 7.56], [-0.01, 1.07, 7.9], [-3.55, 5.01, 8.46], [-1.18, 2.48, 8.74], [-4.76, 3.68, 9.22], [2.37, 6.55, 9.63], [-2.37, 4.0, 10.13], [-0.43, 1.72, 10.67], [-3.85, 2.86, 11.04], [3.52, 5.45, 11.42], [-5.05, 4.31, 11.79], [1.93, 6.55, 12.38], [-2.72, 3.86, 12.69], [-0.9, 0.89, 13.38], [-4.28, 5.0, 13.65], [-2.07, 2.41, 14.08], [-0.34, 3.48, 14.36], [1.5, 6.49, 15.06], [-3.14, 3.94, 15.28], [-1.31, 1.76, 15.98], [-4.7, 2.83, 16.26], [2.64, 5.43, 16.69], [-0.75, 4.34, 16.96], [1.06, 6.56, 17.67], [-3.56, 3.86, 17.89], [3.37, 6.08, 18.6], [-0.02, 4.99, 18.88], [-2.93, 2.4, 19.31], [-1.21, 3.47, 19.58], [0.63, 6.48, 20.29], [-4.0, 3.93, 20.5], [-2.18, 1.75, 21.21], [-0.45, 2.82, 21.48], [1.77, 5.42, 21.91], [-1.62, 4.33, 22.19], [0.21, 6.56, 22.88], [-4.43, 3.86, 23.17], [2.53, 6.09, 23.81], [-0.91, 4.97, 24.15], [-3.79, 2.37, 24.53], [-2.06, 3.44, 24.85], [-0.18, 1.23, 25.44], [-4.87, 3.9, 25.89], [-2.94, 1.57, 26.42], [-1.32, 2.7, 26.8], [1.04, 5.36, 27.15], [-2.4, 4.18, 27.55], [-0.24, 1.51, 28.02], [1.51, 2.21, 52.94], [-0.5, 1.64, 51.55], [-4.57, 8.42, 51.64], [-2.32, 3.46, 51.06], [-6.14, 7.4, 49.94], [-0.81, 4.55, 49.36], [-4.38, 5.63, 49.28], [0.98, 2.77, 48.7], [-2.89, 6.72, 47.56], [-0.53, 1.7, 46.99], [-4.65, 8.46, 46.86], [-2.29, 3.46, 46.37], [-6.13, 7.35, 45.13], [-0.82, 4.57, 44.64], [-4.35, 5.6, 44.51], [0.95, 2.81, 44.03], [-2.87, 6.72, 42.78], [-0.53, 1.7, 42.3], [-4.65, 8.46, 42.17], [-2.29, 3.46, 41.68], [-6.13, 7.35, 40.44], [-0.82, 4.57, 39.94], [-4.35, 5.6, 39.82], [0.95, 2.81, 39.33], [-2.87, 6.72, 38.08], [-0.53, 1.7, 37.6], [-4.65, 8.46, 37.47], [-2.29, 3.46, 36.98], [-6.13, 7.35, 35.74], [-0.82, 4.57, 35.25], [-4.38, 5.59, 35.13], [0.94, 2.85, 34.48], [-2.84, 6.69, 33.48], [-0.51, 1.69, 32.74], [-4.66, 8.45, 32.73], [-2.19, 3.46, 32.04], [-6.05, 7.19, 31.01], [-0.53, 4.42, 30.31], [-4.21, 5.47, 31.0], [-2.02, 6.01, 29.14], [4.08, 4.81, 52.94], [2.07, 4.24, 51.55], [-7.13, 5.82, 51.64], [0.25, 6.06, 51.06], [-8.71, 4.8, 49.94], [-3.38, 1.95, 49.36], [-1.81, 8.23, 49.28], [3.55, 5.37, 48.7], [-5.45, 4.13, 47.56], [2.04, 4.3, 46.99], [-7.22, 5.87, 46.86], [0.27, 6.06, 46.37], [-8.69, 4.75, 45.13], [-3.38, 1.98, 44.64], [-1.79, 8.2, 44.51], [3.52, 5.41, 44.03], [-5.44, 4.12, 42.78], [2.04, 4.3, 42.3], [-7.22, 5.87, 42.17], [0.27, 6.06, 41.68], [-8.69, 4.75, 40.44], [-3.38, 1.98, 39.94], [-1.79, 8.2, 39.82], [3.52, 5.41, 39.33], [-5.44, 4.12, 38.08], [2.04, 4.3, 37.6], [-7.22, 5.87, 37.47], [0.27, 6.06, 36.98], [-8.69, 4.75, 35.74], [-3.38, 1.98, 35.25], [-1.81, 8.21, 35.2], [3.51, 5.43, 34.51], [-5.44, 4.07, 33.41], [2.05, 4.33, 32.74], [-7.27, 5.82, 32.78], [0.32, 6.09, 32.07], [-8.62, 4.64, 31.0], [-3.28, 1.97, 30.26], [-1.68, 8.02, 30.74], [-4.92, 3.71, 29.48]], "largest_force_eV_per_A": 0.076}, "notes_on_the_results": {"warnings": ["HfZrO₄'s bare levels, and so the dipole, are those of its partly filled plane, and may be far from a real surface's. So may the line-up, where the crystals hardly bond.", "The calculated cell of GeSe differs in shape from its measured one by over 5%, so the fit and the strains may not be the real crystal's."]}, "run_times": ["structure search with the learned potential PET-MAD and D3 (224 atoms): 344 s on 16 vCPUs (Intel Xeon).", "r²SCAN+rVV10 potentials and edges of a bulk crystal in our DFT code, 2 runs (8 to 12 atoms): 6 to 7 s each on 16 vCPUs (AMD EPYC).", "HSE06 band edges of a bulk crystal in our DFT code, 2 runs (8 to 12 atoms): 9 to 10 s each on 16 vCPUs (AMD EPYC).", "r²SCAN+rVV10 relaxation of a slab in our DFT code, 5 runs (80 to 224 atoms): 63 to 2,028 s each on 16 vCPUs (AMD EPYC, Intel Xeon).", "r²SCAN+rVV10 single point of a slab in our DFT code, 5 runs (80 to 224 atoms): 120 to 684 s each on 16 vCPUs (Intel Xeon)."]}